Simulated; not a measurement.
{"material": "Pmmn Cu₃Ge(001) on Pm-3m Ti₃InN(100)", "family": "joints between two conductors", "design": {"substrate": "Ti3InN", "film": "Cu3Ge", "fit": 1}, "method": "One abrupt interface between two stoichiometric slabs in vacuum, at 0 K, with the film strained to the substrate. Indices are on the axes of each space group's standard setting. Each crystal was relaxed beforehand in r²SCAN+rVV10 in VASP. The learned potential PET-MAD ranked its faces and endings, and with D3 chose the arrangement, and but for magnetic metals and some other magnets set the film's thinning and inner displacements and each slab's far face, which DFT holds as they are. r²SCAN+rVV10 in our DFT code (PAW, 480 eV, dipole correction) relaxed up to 6 Å on each side of the interface, and the same atoms of each slab alone, for up to three pairs of endings. The values are those of the pair with the highest work of separation less the cost of its two cuts, which is the potential's less what the bare slabs gain in DFT.", "check_against_measurements": {"summary": "The works were compared with published values for 30 pairs. The 6 pairs of solid elements, whose values rest on estimated surface energies, were 0.27 J/m² off (root mean square), but the 24 of a metal on a carbide, nitride or boride, mostly measured as liquid drops and then raised by 28% (the median by which the solid metals' calculated surface energies exceed their liquids' measured surface tensions), were 1.3 J/m² too high on average, and their differences hardly beat predicting none (1.15 against 1.26 J/m²). The work functions of 41 faces, nearly all of elements, were 0.31 eV off, and 0.11 eV too low on average. Works between other compounds, and the distance, are unchecked. About a fifth of the library was added after this comparison: most of its magnets, ordered alloys and semimetals, every crystal of over 24 atoms, and those with Pr, Nd or a noble gas.", "properties": {"work of separation": {"bar": "missed, with an error in a change of 1.18 J/m², against a bar of 0.45 and 1.44 for predicting no change", "least_change_taken_as_resolved": "1.45 J/m²"}, "contact potential": {"bar": "missed, with an error in a change of 0.41 eV, against a bar of 0.30 and 0.82 for predicting no change", "least_change_taken_as_resolved": "0.45 eV"}}}, "warnings": ["Nothing tests how far the two crystals would react in time, or whether this interface could be grown. Other faces, endings or oxygen contents can give very different values."], "substrate": {"formula": "Ti3InN", "space_group": "Pm-3m", "lattice_lengths_A": [4.179, 4.179, 4.179], "face": "(100)", "cells_in_the_ending": 1, "outer_planes_before_relaxing": "Ti₂N, TiIn at 2.1 Å", "on_the_relaxed_bare_face": "each element's outermost atom lies at a depth of 0.0 Å for N, 0.3 Å for Ti and 2.2 Å for In", "bare_work_function_eV": 3.64}, "film": {"formula": "Cu3Ge", "space_group": "Pmmn", "lattice_lengths_A": [4.158, 5.218, 4.519], "face": "(001)", "cells_in_the_ending": 1, "outer_planes_before_relaxing": "CuGe, Cu₂ at 0.8 Å, Cu₂ at 2.3 Å, CuGe at 3.0 Å", "on_the_relaxed_bare_face": "each element's outermost atom lies at a depth of 0.0 Å for Ge and 0.1 Å for Cu", "note": "The lattice lengths are the unstrained crystal's, and the bare levels the strained film's.", "bare_work_function_eV": 4.69}, "fit": "4 cells of Cu₃Ge(001) on 5 of Ti₃InN(100), with [100] along [010], in 87.3 Å² and 171 atoms; the film is strained by +0.5% and +0.1% in the plane and −0.1% along its normal", "values": {"work_of_separation_J_per_m2": 2.8, "shortest_distance_across_A": 2.5, "contact_potential_eV": 1.05}, "standard_errors": {}, "definitions": {"work_of_separation_J_per_m2": "The energy to part the interface into two relaxed slabs, with the film still strained.", "shortest_distance_across_A": "The shortest distance between an atom of the substrate and one of the film.", "contact_potential_eV": "The film's work function less the substrate's, on the bare faces that join."}, "search": ["the learned potential PET-MAD, with D3's dispersion, relaxed 32 placings of 4 pairs of endings, and has a work of separation of 3.27 J/m² for this one", "Ti₃InN ends, before relaxing and in one cell of its face, in Ti₂N, TiIn at 2.1 Å", "Cu₃Ge ends, before relaxing and in one cell of its face, in CuGe, Cu₂ at 0.8 Å, Cu₂ at 2.3 Å, CuGe at 3.0 Å"], "other_endings": ["in the same DFT with Cu₃Ge ending in Cu₂, CuGe at 0.8 Å, CuGe at 2.3 Å, which ranks 0.31 J/m² behind: contact potential +0.96 eV and work of separation 2.57 J/m², with a bare work function of 4.60 eV for Cu₃Ge and Cu–N nearest across (its joined cell's furthest atom, of Cu, moved 1.45 Å; less sure, for a rearranged joined cell and the start of a reaction or of mixing)", "in the same DFT with Ti₃InN ending in TiIn, Ti₂N at 2.1 Å and Cu₃Ge ending in Cu₂, CuGe at 0.8 Å, CuGe at 2.3 Å, which ranks 0.45 J/m² behind: contact potential +0.28 eV and work of separation 2.40 J/m², with a bare work function of 4.32 eV for Ti₃InN, a bare work function of 4.60 eV for Cu₃Ge and Cu–In nearest across (its joined cell's furthest atom, of Cu, moved 1.12 Å)"], "bonding": "shortest distance across 2.50 Å (Ge–Ti, the film's atom first); contacts within 1.17 times their covalent radii and 0.7 Å of both atoms' shortest: Ge–Ti 13.7 per nm² at 2.50–3.14 Å, Cu–Ti 27.5 per nm² at 2.51–3.18 Å", "structure": {"cell_A": [[4.179, 0.0, 0.0], [0.0, 20.893, 0.0], [0.0, 0.0, 38.4]], "symbols": "Ti In Ti Ti N Ti In Ti Ti N Ti In Ti Ti N Ti In Ti Ti N Ti In Ti Ti N Ti In Ti Ti N Ti In Ti Ti N Ti In Ti Ti N Ti In Ti Ti N Ti In Ti Ti N Ti In Ti Ti N Ti In Ti Ti N Ti In Ti Ti N Ti In Ti Ti N Ti In Ti Ti N Cu Ge Cu Cu Cu Cu Ge Cu Cu Ge Cu Cu Cu Cu Ge Cu Cu Ge Cu Cu Cu Cu Ge Cu Cu Ge Cu Cu Cu Cu Ge Cu Cu Ge Cu Cu Cu Cu Ge Cu Cu Ge Cu Cu Cu Cu Ge Cu Cu Ge Cu Cu Cu Cu Ge Cu Cu Ge Cu Cu Cu Cu Ge Cu Cu Ge Cu Cu Cu Cu Ge Cu Cu Ge Cu Cu Cu Cu Ge Cu Cu Ge Cu Cu Cu Cu Ge Cu Cu Ge Cu Cu Cu Cu Ge Cu", "substrate_atoms": 75, "positions_from_the_learned_potential_A": [[2.09, 2.09, 7.11], [4.18, 20.89, 6.92], [4.17, 2.09, 9.04], [2.09, 0.0, 9.04], [2.09, 2.09, 9.16], [2.09, 2.09, 11.2], [0.0, 0.0, 11.18], [4.17, 2.1, 13.27], [2.09, 0.0, 13.26], [2.08, 2.09, 13.28], [2.09, 2.1, 15.34], [0.0, 0.0, 15.4], [0.0, 2.05, 17.63], [2.09, 0.0, 17.69], [2.09, 2.12, 17.33], [2.09, 6.27, 7.11], [4.18, 4.18, 6.92], [4.17, 6.27, 9.04], [2.09, 4.18, 9.04], [2.09, 6.27, 9.16], [2.09, 6.27, 11.2], [0.0, 4.18, 11.18], [4.17, 6.25, 13.27], [2.09, 4.17, 13.27], [2.08, 6.27, 13.26], [2.09, 6.26, 15.3], [0.0, 4.19, 15.42], [0.01, 6.35, 17.55], [2.09, 4.21, 17.78], [2.1, 6.3, 17.32], [2.09, 10.45, 7.11], [4.18, 8.35, 6.92], [4.17, 10.45, 9.04], [2.09, 8.36, 9.04], [2.09, 10.45, 9.16], [2.09, 10.45, 11.2], [0.0, 8.36, 11.18], [0.01, 10.45, 13.25], [2.09, 8.36, 13.25], [2.1, 10.45, 13.26], [2.09, 10.46, 15.31], [0.0, 8.38, 15.37], [4.18, 10.45, 17.57], [2.09, 8.4, 17.65], [2.09, 10.46, 17.32], [2.09, 14.62, 7.11], [4.18, 12.53, 6.92], [4.17, 14.62, 9.04], [2.09, 12.54, 9.04], [2.09, 14.63, 9.16], [2.09, 14.63, 11.2], [0.0, 12.54, 11.18], [4.17, 14.64, 13.27], [2.09, 12.54, 13.25], [2.08, 14.64, 13.26], [2.09, 14.63, 15.3], [4.18, 12.54, 15.37], [4.18, 14.56, 17.56], [2.09, 12.52, 17.66], [2.09, 14.61, 17.32], [2.09, 18.8, 7.11], [4.18, 16.71, 6.92], [4.17, 18.8, 9.04], [2.09, 16.72, 9.04], [2.09, 18.8, 9.16], [2.09, 18.81, 11.2], [0.0, 16.72, 11.18], [0.0, 18.8, 13.27], [2.09, 16.73, 13.26], [2.09, 18.81, 13.28], [2.09, 18.8, 15.35], [0.0, 16.72, 15.41], [4.18, 18.83, 17.65], [2.09, 16.7, 17.75], [2.09, 18.79, 17.33], [2.08, 10.48, 31.38], [2.08, 13.09, 31.48], [4.17, 11.81, 30.81], [4.17, 9.15, 30.81], [2.08, 11.81, 29.26], [2.08, 9.15, 29.25], [4.18, 10.48, 28.6], [4.17, 13.09, 28.56], [2.08, 10.48, 27.08], [2.09, 13.09, 27.0], [4.17, 11.79, 26.33], [4.17, 9.16, 26.33], [2.08, 11.78, 24.86], [2.08, 9.18, 24.86], [4.17, 10.48, 24.17], [4.17, 13.13, 24.11], [2.08, 10.48, 22.62], [2.09, 13.18, 22.56], [4.18, 11.89, 21.99], [4.17, 9.06, 22.0], [2.08, 11.9, 20.44], [2.08, 9.04, 20.44], [4.16, 10.47, 20.08], [4.17, 12.76, 19.35], [2.08, 5.25, 31.38], [2.08, 7.87, 31.48], [4.17, 6.58, 30.81], [4.17, 3.93, 30.81], [2.08, 6.58, 29.26], [2.08, 3.93, 29.25], [4.18, 5.26, 28.6], [4.17, 7.87, 28.56], [2.08, 5.25, 27.08], [2.09, 7.86, 27.0], [4.17, 6.57, 26.33], [4.17, 3.94, 26.33], [2.08, 6.55, 24.86], [2.08, 3.95, 24.86], [4.18, 5.27, 24.16], [4.17, 7.82, 24.11], [2.09, 5.35, 22.59], [2.09, 7.77, 22.57], [4.18, 6.55, 21.44], [4.18, 4.04, 22.01], [2.08, 6.56, 19.88], [2.09, 3.94, 20.49], [0.0, 4.8, 19.51], [4.17, 8.17, 19.34], [2.08, 0.03, 31.38], [2.08, 2.64, 31.48], [4.17, 1.36, 30.81], [4.17, 19.6, 30.81], [2.08, 1.36, 29.26], [2.08, 19.6, 29.25], [4.18, 0.03, 28.6], [4.17, 2.65, 28.56], [2.08, 0.03, 27.08], [2.09, 2.64, 27.0], [4.17, 1.34, 26.33], [4.17, 19.61, 26.33], [2.08, 1.33, 24.86], [2.08, 19.62, 24.86], [4.18, 0.04, 24.23], [4.18, 2.66, 24.14], [2.09, 0.05, 22.69], [2.09, 2.64, 22.59], [4.18, 1.27, 22.02], [4.18, 19.7, 22.06], [2.09, 1.27, 20.39], [2.09, 19.72, 20.42], [0.0, 0.02, 19.47], [4.18, 2.54, 20.03], [2.08, 15.7, 31.38], [2.08, 18.31, 31.48], [4.17, 17.03, 30.81], [4.17, 14.37, 30.81], [2.08, 17.03, 29.26], [2.08, 14.37, 29.25], [4.18, 15.7, 28.6], [4.17, 18.31, 28.56], [2.08, 15.7, 27.08], [2.09, 18.31, 27.0], [4.17, 17.01, 26.33], [4.17, 14.39, 26.33], [2.08, 17.0, 24.86], [2.08, 14.4, 24.86], [4.17, 15.68, 24.16], [4.17, 18.29, 24.14], [2.09, 15.6, 22.58], [2.09, 18.31, 22.59], [4.18, 16.9, 22.0], [4.17, 14.42, 21.41], [2.09, 17.01, 20.48], [2.08, 14.39, 19.88], [4.18, 16.2, 19.46], [0.0, 18.45, 20.07]], "relaxed_positions_A": [[2.09, 2.09, 7.11], [4.18, 20.89, 6.92], [4.17, 2.09, 9.04], [2.09, 0.0, 9.04], [2.09, 2.09, 9.16], [2.09, 2.09, 11.2], [0.0, 0.0, 11.18], [4.18, 2.1, 13.3], [2.09, 0.0, 13.3], [2.09, 2.09, 13.26], [2.09, 2.11, 15.35], [0.0, 0.0, 15.43], [0.0, 2.05, 17.61], [2.09, 0.0, 17.71], [2.09, 2.13, 17.34], [2.09, 6.27, 7.11], [4.18, 4.18, 6.92], [4.17, 6.27, 9.04], [2.09, 4.18, 9.04], [2.09, 6.27, 9.16], [2.09, 6.27, 11.2], [0.0, 4.18, 11.18], [4.18, 6.27, 13.31], [2.09, 4.18, 13.29], [2.09, 6.27, 13.25], [2.09, 6.27, 15.34], [0.0, 4.2, 15.45], [0.0, 6.34, 17.59], [2.09, 4.22, 17.79], [2.09, 6.32, 17.36], [2.09, 10.45, 7.11], [4.18, 8.35, 6.92], [4.17, 10.45, 9.04], [2.09, 8.36, 9.04], [2.09, 10.45, 9.16], [2.09, 10.45, 11.2], [0.0, 8.36, 11.18], [0.0, 10.45, 13.28], [2.09, 8.36, 13.29], [2.09, 10.45, 13.26], [2.09, 10.46, 15.34], [0.0, 8.38, 15.41], [4.18, 10.45, 17.58], [2.09, 8.38, 17.7], [2.09, 10.45, 17.39], [2.09, 14.62, 7.11], [4.18, 12.53, 6.92], [4.17, 14.62, 9.04], [2.09, 12.54, 9.04], [2.09, 14.63, 9.16], [2.09, 14.63, 11.2], [0.0, 12.54, 11.18], [4.18, 14.63, 13.31], [2.09, 12.54, 13.29], [2.09, 14.63, 13.26], [2.09, 14.62, 15.34], [4.18, 12.53, 15.42], [4.18, 14.57, 17.6], [2.09, 12.53, 17.7], [2.09, 14.59, 17.38], [2.09, 18.8, 7.11], [4.18, 16.71, 6.92], [4.17, 18.8, 9.04], [2.09, 16.72, 9.04], [2.09, 18.8, 9.16], [2.09, 18.81, 11.2], [0.0, 16.72, 11.18], [0.0, 18.8, 13.29], [2.09, 16.72, 13.29], [2.09, 18.81, 13.26], [2.09, 18.79, 15.35], [0.0, 16.7, 15.44], [4.18, 18.83, 17.63], [2.09, 16.69, 17.75], [2.09, 18.78, 17.34], [2.09, 10.48, 31.47], [2.09, 13.09, 31.57], [4.18, 11.81, 30.9], [4.18, 9.15, 30.9], [2.09, 11.81, 29.35], [2.09, 9.15, 29.35], [4.18, 10.48, 28.69], [4.17, 13.09, 28.65], [2.09, 10.48, 27.17], [2.09, 13.09, 27.09], [4.18, 11.79, 26.43], [4.18, 9.17, 26.43], [2.09, 11.78, 24.95], [2.09, 9.18, 24.95], [4.18, 10.48, 24.23], [4.18, 13.1, 24.22], [2.09, 10.48, 22.64], [2.09, 13.19, 22.62], [4.18, 11.93, 22.03], [4.18, 9.04, 22.05], [2.09, 11.92, 20.48], [2.09, 9.02, 20.48], [4.18, 10.47, 20.13], [4.18, 12.74, 19.35], [2.09, 5.26, 31.47], [2.09, 7.87, 31.57], [4.18, 6.59, 30.9], [4.18, 3.93, 30.9], [2.09, 6.59, 29.35], [2.09, 3.93, 29.35], [4.18, 5.26, 28.69], [4.17, 7.87, 28.65], [2.09, 5.26, 27.17], [2.09, 7.87, 27.09], [4.18, 6.57, 26.43], [4.18, 3.94, 26.43], [2.09, 6.55, 24.95], [2.09, 3.96, 24.95], [4.18, 5.28, 24.21], [4.18, 7.85, 24.22], [2.09, 5.34, 22.64], [2.09, 7.77, 22.63], [4.18, 6.55, 21.42], [4.18, 4.04, 22.03], [2.09, 6.57, 19.92], [2.09, 3.95, 20.52], [0.0, 4.76, 19.52], [4.18, 8.18, 19.36], [2.09, 0.03, 31.47], [2.09, 2.64, 31.57], [4.18, 1.36, 30.9], [4.18, 19.6, 30.9], [2.09, 1.36, 29.35], [2.09, 19.6, 29.35], [4.18, 0.03, 28.69], [4.17, 2.65, 28.65], [2.09, 0.03, 27.17], [2.09, 2.64, 27.09], [4.18, 1.34, 26.43], [4.18, 19.61, 26.43], [2.09, 1.33, 24.95], [2.09, 19.63, 24.95], [4.18, 0.04, 24.31], [4.18, 2.68, 24.24], [2.09, 0.04, 22.77], [2.09, 2.66, 22.62], [4.18, 1.28, 22.12], [4.18, 19.69, 22.15], [2.09, 1.26, 20.49], [2.09, 19.73, 20.51], [-0.0, 0.03, 19.45], [4.18, 2.49, 20.08], [2.09, 15.7, 31.47], [2.09, 18.31, 31.57], [4.18, 17.03, 30.9], [4.18, 14.38, 30.9], [2.09, 17.03, 29.35], [2.09, 14.37, 29.35], [4.18, 15.7, 28.69], [4.17, 18.32, 28.65], [2.09, 15.7, 27.17], [2.09, 18.31, 27.09], [4.18, 17.01, 26.43], [4.18, 14.39, 26.43], [2.09, 17.0, 24.95], [2.09, 14.4, 24.95], [4.18, 15.67, 24.2], [4.18, 18.27, 24.24], [2.09, 15.61, 22.63], [2.09, 18.3, 22.61], [4.18, 16.91, 22.03], [4.18, 14.42, 21.35], [2.09, 16.99, 20.51], [2.09, 14.37, 19.88], [4.18, 16.27, 19.45], [-0.0, 18.49, 20.13]], "largest_force_eV_per_A": 0.036}, "run_times": ["structure search with the learned potential PET-MAD and D3 (171 atoms): 362 s on 16 vCPUs (AMD EPYC).", "r²SCAN+rVV10 relaxation of a slab in our DFT code, 7 runs (75 to 171 atoms): 73 to 980 s each on 16 vCPUs (AMD EPYC, Intel Xeon).", "r²SCAN+rVV10 single point of a slab in our DFT code, 3 runs (171 atoms): 271 to 326 s each on 60 vCPUs (AMD EPYC, Intel Xeon).", "r²SCAN+rVV10 single point of a slab in our DFT code, 4 runs (75 to 96 atoms): 32 to 217 s each on 16 vCPUs (AMD EPYC)."]}